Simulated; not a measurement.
{"formula": "Mg5TeSe4", "space_group": "I-4m2", "property": "surface energy and band edges", "of": {"face": "(1 0 0)", "termination": "Mg5TeSe4, with Mg5TeSe4 at 2.14 Å beneath it as cut"}, "method": {"name": "r²SCAN+rVV10 on a slab, with HSE06 for the band edges that are marked so", "program": "dft", "known_error": "In our tests on ten faces, ionisation energies were on average 0.4 eV off in HSE06 and 0.8 in r²SCAN, and up to 1.1 and 1.7 too low (MgO), and seven faces' affinities 0.3 and 0.4 eV off on average, and up to 0.9 and 1.2; the surface energy is untested."}, "notes": ["The band edges are the crystal's own, and leave out the face's states in the gap.", "The cut breaks 6.2 Mg–Se (2.58 Å) and 1.6 Mg–Te (2.75 Å) bonds per nm², for the two new faces together.", "The slab is bare and stoichiometric. A learned potential (PET-OMat) chose its cut and starting positions, from which r²SCAN+rVV10 relaxed it, with its middle held. A reconstruction may have been missed.", "The values leave out spin–orbit coupling.", "The remaining notes are on the crystal's structure and ground state.", "The gap in r²SCAN+rVV10 is typically 20 to 30% too narrow, by our tests."], "structure": {"cell": {"a": 4.274, "c": 29.988}, "sites": [["Mg", "2a", 0, 0, 0], ["Mg", "4e", 0, 0, 0.1925], ["Mg", "4e", 0, 0, 0.4041], ["Te", "2c", 0, 0.5, 0.25], ["Se", "4f", 0, 0.5, 0.048], ["Se", "4f", 0, 0.5, 0.6441]], "relaxed_in": "r²SCAN+rVV10", "starting_structure": "a calculated one, made by putting other elements into a structure from the Materials Project or the Crystallography Open Database and relaxing it with the learned potential PET-OMat", "slab": {"atoms": 80, "thickness_A": 17.1, "surface_cell": {"a": 4.27, "b": 29.99, "gamma": 90.0}}}, "values": {"surface_energy_J_per_m2": 0.58, "ionisation_energy_eV": 5.89, "electron_affinity_eV": 3.39, "ionisation_energy_hse06_eV": 6.14, "electron_affinity_hse06_eV": 3.34, "gap_at_face_eV": 2.3, "filled_surface_states_above_valence_top_eV": 0.2, "tensile_surface_stress_averaged_over_directions_N_per_m": 0.1, "outer_atoms_move_out_from_slab_middle_A": {"Se": 0.08, "Mg": {"least": -0.52, "greatest": -0.28}, "Te": 0.4}}, "ground_state": {"method": "r²SCAN+rVV10", "program": "dft", "energy_above_hull_meV_per_atom": 30, "magnetic_order": "none"}, "run_times": {"this_property": ["The learned potential PET-OMat, first guess at the structure, which DFT may not use (10 atoms): 9 s on 4 vCPUs (AMD EPYC).", "The learned potential PET-OMat, screening and relaxations of candidate slabs, 4 runs (at most 128 atoms): from 38 s (1 face) to 7.7 min (14 faces) on 16 vCPUs (AMD EPYC), summing to 11 min.", "r²SCAN+rVV10 relaxation in a fixed cell, 2 runs (50 atoms, cell with vacuum, 4 steps): 1.7 min (4 k-points) and 2.1 min (3 k-points) on 4 vCPUs (Intel Xeon 6975P-C).", "r²SCAN+rVV10 single point, 4 runs: from 16 s (10 atoms, 48 k-points) to 81 s (50 atoms, 5 k-points, cell with vacuum) on 4 vCPUs, summing to 3.1 min.", "r²SCAN+rVV10 relaxation in a fixed cell, 6 runs (cell with vacuum): from 12 s (20 atoms, 9 k-points, 5 steps) to 78 s (80 atoms, 4 k-points, 5 steps) on 16 vCPUs (AMD EPYC), summing to 3.6 min.", "r²SCAN+rVV10 single point, 15 runs: from 13 s (20 atoms, 16 k-points, cell with vacuum) to 3.0 min (50 atoms, 52 k-points, cell with vacuum) on 16 vCPUs (AMD EPYC), summing to 14 min.", "r²SCAN+rVV10 single point, 5 runs: from 15 s (20 atoms, 4 k-points, cell with vacuum) to 40 s (20 atoms, 16 k-points, cell with vacuum) on 4 vCPUs (AMD EPYC), summing to 1.9 min.", "r²SCAN+rVV10 single point with band energies, 4 runs (cell with vacuum): from 46 s (40 atoms, 16 k-points, bands at 20 k-points) to 3.2 min (80 atoms, 5 k-points, bands at 15 k-points) on 16 vCPUs (AMD EPYC), summing to 6.8 min.", "r²SCAN+rVV10 single point with band energies, 2 runs (10 atoms, bands at 1 k-point): 7 s (25 k-points) and 10 s (49 k-points) on 4 vCPUs (AMD EPYC).", "HSE06 single point with band energies (10 atoms, 49 k-points, bands at 3 k-points): 36 s on 16 vCPUs (AMD EPYC).", "HSE06 single point, 4 runs (cell with vacuum): from 20 s (20 atoms, 4 k-points) to 2.4 min (50 atoms, 3 k-points) on 16 vCPUs (AMD EPYC), summing to 4.5 min.", "Together these used 11 vCPU-hours.", "These runs were for 6 cuts of its faces together."]}}